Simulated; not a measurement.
{"step": "CH3OH* → CH3* + OH*", "covered_by": "acac*, 4 in the cell, or 2.3 a nm²", "abbreviations": {"acac": "acetylacetonate, C5H7O2"}, "face": "Mo(110)", "about": "Part of a network of reactions for the thermal atomic layer deposition of Mo on itself. The slab was cut from the crystal at rev-vdW-DF2's lattice (a = 3.149 Å), and is 6.7 Å thick, with its lowest 50% of atoms held. In rev-vdW-DF2's tests of this slab with Cl, CO and an adatom, a finer k-mesh than the energies' moved an energy of adsorption by up to 0.03 eV (1.5%), a wider cell (where the site was the same) by 0.02 eV (0.8%), and more held layers by 0.02 eV (0.9%), where the percentages are of those energies' mean size. ", "method": "Plane-wave PAW DFT in our DFT code. rev-vdW-DF2 made the structures and vibrations, from starts that learned potentials proposed, and r²SCAN+rVV10, optB88-vdW and RPBE are single points on those structures. optB88-vdW is close kin to rev-vdW-DF2, so their agreement shows little. RPBE has no dispersion, so it binds large fragments too weakly, to the slab and to each other. A star marks what is adsorbed. Energies are electronic, with no zero-point energy unless they say so. PET-MAD ran with D3 dispersion. The slab is Mo100, with its lowest 50 atoms held, in a cell of 1.75 nm² by 25 Å, with a dipole correction. Its k-mesh is 2×2 shifted for structures and 3×3 for energies, which are extrapolated from a Gaussian smearing of 0.2 eV. Each energy had a search for lower electronic states. rev-vdW-DF2's also tested for a magnet, and the other methods have spin only where it found one. In a bond or a structure the slab's atoms are marked (s) and the layer's (l), and z is from the slab's highest atom under the layer alone. Atoms count as bonded within 1.22 times the sum of their covalent radii plus 0.1 Å, and hollows of different stacking aren't told apart. Wavenumbers are with the slab held still, so by the reduced mass the stretch of a bond to one of its atoms is too low, by up to about half where that atom is much the lighter. The layer is held still too, so the stretch of a heavy atom's bond to one of its light atoms can be several times too low. The layer's copies are spectators, and whatever the equation names is added to them. Every structure has that same count, which stay whole on the slab but are arranged anew, and its energy is taken against the layer alone, as its own search arranged it, which needn't be the lowest way. What is added can squeeze the spectators into the rest of a small cell, which can cost more than on a wide face at this coverage. Only a metal atom that is added, bare or in a complex, may bond to spectators, and not if one of its ligands is their like. Any other bond to one counts as another species, and so as another step. Whether such a layer would form, or last at a process's temperature, isn't tested here. Each reactant and product is at its lowest found, in a cell of its own with the whole layer.", "the_layer_alone_in_rev-vdW-DF2": {"copies_by_their_bonds": {"C to 1 Mo (×2); C to 2 Mo; O to 2 Mo (×2)": 3, "C to 2 Mo (×3); O to 2 Mo; O to 3 Mo": 1}}, "search": "The learned potential PET-MAD began 18 scans and 40 guesses with the bonds half made, tried tops in 112 further arrangements of the spectators, and refined the lowest. DFT tried 2 of its lowest paths, and a lower one may exist. Moves between sites, of the spectators too, are taken to be faster than the step.", "known_errors": ["Against 15 barriers of small molecules on Ru, Rh, Ir and NiAl, derived from measurements (three are those of functionals that match molecular beams, one of them RPBE), the mean absolute error was 0.41 eV (46% of the mean size) in rev-vdW-DF2, 0.50 (55%) in r²SCAN+rVV10, 0.35 (39%) in optB88-vdW and 0.16 (18%) in RPBE. On average rev-vdW-DF2 put the 7 from the gas 0.56 eV (77%) too low, the 5 splittings on the surface 0.29 eV (31%) too low and the 3 recombinations 0.28 eV (22%) too high. In rev-vdW-DF2, 29 differences between them of over 0.2 eV (0.87 on average) were 58% off, and 86% had the right sign. So rev-vdW-DF2 missed our pass mark (0.2 eV and 25%, with differences under 50% off and 85% right in sign). RPBE met it. Trends between faces are barely tested. No measured case had a halogen, a precursor or a large ligand, or was on Mo or a silicide.", "That check is of clean faces. Among spectators only two values were checked, water's binding among O on Ru and CO's barrier to burning among O on Rh (with 0.44 of a layer, against the measured 0.5), and the mean absolute error was 0.18 eV (20% of the mean size) in rev-vdW-DF2, 0.33 (37%) in r²SCAN+rVV10, 0.18 (21%) in optB88-vdW and 0.27 (30%) in RPBE. These are too few for a pass.", "A lower arrangement may exist. A fragment that is no step's reactant has seldom had such a start.", "Of 161 random states and tops on covered faces, a search twice as long from another seed found one lower by over 0.1 eV for 29 (18%), by 1.12 eV at most, and only a higher one for 25. It found one for 1 of the 2 that had none.", "In 14 random cases with no spin in the narrower cells, VASP's r²SCAN+rVV10 gave the saddles' heights over their two ends within 0.008 eV of this program's on average (1.0% of their mean size), and 0.04 eV at worst."], "outcome": "The top is a saddle that was converged on DFT's forces, with a negative curvature along its mode. DFT relaxations from its two sides gave the structures before and after it. Those could stop at 0.05 eV/Å, so either may be a shelf and no true minimum.", "top_above_the_reactants_eV": {"covered": {"rev-vdW-DF2": 1.18, "r²SCAN+rVV10": 1.13, "optB88-vdW": 1.14, "RPBE": 1.17, "range": "0.05 eV, 4% of their mean size (0.05 eV without RPBE)"}, "clean": {"rev-vdW-DF2": 1.03, "r²SCAN+rVV10": 1.15, "optB88-vdW": 1.02, "RPBE": 1.25}}, "top_above_the_free_molecule_eV": {"covered": {"rev-vdW-DF2": 0.33, "r²SCAN+rVV10": 0.04, "optB88-vdW": 0.33, "RPBE": 1.25, "range": "1.21 eV, 248% of their mean size (0.29 eV without RPBE)", "signs": "agree"}, "clean": {"rev-vdW-DF2": 0.19, "r²SCAN+rVV10": 0.19, "optB88-vdW": 0.15, "RPBE": 0.98}}, "top_above_the_products_eV": {"covered": {"rev-vdW-DF2": 2.89, "r²SCAN+rVV10": 2.96, "optB88-vdW": 2.84, "RPBE": 2.58, "range": "0.38 eV, 13% of their mean size (0.12 eV without RPBE)"}, "clean": {"rev-vdW-DF2": 2.99, "r²SCAN+rVV10": 3.33, "optB88-vdW": 2.93, "RPBE": 2.82}}, "reaction_energy_eV": {"covered": {"rev-vdW-DF2": -1.7, "r²SCAN+rVV10": -1.83, "optB88-vdW": -1.69, "RPBE": -1.41, "range": "0.42 eV, 25% of their mean size (0.14 eV without RPBE)", "signs": "agree"}, "clean": {"rev-vdW-DF2": -1.97, "r²SCAN+rVV10": -2.18, "optB88-vdW": -1.91, "RPBE": -1.57}}, "rates": {"about": "By transition-state theory, at kT/h over the highest in free energy of the top and the two sides, with no tunnelling, diffusion or count of equivalent paths. Where two fragments meet, a constant is per site, and is to be multiplied by both coverages. The adsorbate's atoms vibrate harmonically on a rigid slab, with imaginary modes and those under 50 cm⁻¹ raised to that, which understates the entropy of what is loosely bound. They leave out the layer's own vibrations and the entropy of its arrangements.", "°C": [200, 300, 400], "forward": {"rev-vdW-DF2_zero_point_change_to_the_top_eV": -0.17, "rev-vdW-DF2_prefactor_over_the_top_at_300_°C_per_s": "5.0e+13", "log10_rate_constant_per_s": {"rev-vdW-DF2": [2.8, 4.8, 6.3], "r²SCAN+rVV10": [3.3, 5.3, 6.6], "optB88-vdW": [3.2, 5.2, 6.6], "RPBE": [2.9, 4.9, 6.4], "range": [0.5, 0.5, 0.3], "range_without_RPBE": [0.5, 0.5, 0.3]}}, "backward": {"rev-vdW-DF2_zero_point_change_to_the_top_eV": 0.01, "rev-vdW-DF2_prefactor_over_the_top_at_300_°C_per_s": "1.9e+14", "log10_rate_constant_per_s": {"rev-vdW-DF2": [-16.6, -11.1, -7.3], "r²SCAN+rVV10": [-17.4, -11.8, -7.9], "optB88-vdW": [-16.1, -10.7, -6.9], "RPBE": [-13.4, -8.5, -5.0], "range": [4.0, 3.3, 2.9], "range_without_RPBE": [1.3, 1.1, 1.0]}}, "from_the_gas": {"about": "Of an ideal gas that is trapped at every collision, and then either leaves or takes this step, on 15 sites a nm². It assumes a free way to where the path begins, which may be a ready hole in the layer, so the real chance may be orders of magnitude lower.", "collisions_per_site_and_s_at_10_Pa": [14000.0, 13000.0, 12000.0], "log10_chance_per_collision_if_the_way_in_is_free": {"rev-vdW-DF2": [-5.7, -5.1, -4.6], "r²SCAN+rVV10": [-2.7, -2.6, -2.5], "optB88-vdW": [-5.8, -5.1, -4.7], "RPBE": [-15.6, -13.3, -11.6], "range": [12.9, 10.7, 9.1], "range_without_RPBE": [3.1, 2.5, 2.2]}}}, "in_rev-vdW-DF2": {"apart": {"CH3OH*": "O to 1 Mo", "CH3*": "C to 3 Mo", "OH*": "O to 3 Mo"}, "along_the_path": {"before": {"eV_against_the_top_on_the_structures_mesh": -1.17, "parting_C1–O5_Å": 1.45, "bonded": "O to 1 Mo"}, "top": {"eV_against_the_top_on_the_structures_mesh": 0.0, "parting_C1–O5_Å": 2.14, "bonded": "O to 2 Mo"}, "after": {"eV_against_the_top_on_the_structures_mesh": -0.31, "parting_C1–O5_Å": 3.31, "bonded": "O to 2 Mo"}}, "at_the_top": {"bonds_to_the_slab_Å": {"O5–Mo(s)": [2.15, 2.23]}, "own_bonds_Å": {"C1–H2": 1.09, "C1–H3": 1.09, "C1–H4": 1.09, "O5–H6": 0.99}, "bader_charge_e": -0.4, "bader_charges_e": {"C1": -0.02, "H2": 0.06, "H3": 0.03, "H4": 0.03, "O5": -1.08, "H6": 0.58}, "work_function_eV": {"the_layer_alone": 3.74, "with_it": 3.59}, "moment_of_the_cell_μB": 0.57, "wavenumbers_cm-1": "362i 45 85 115 177 254 352 522 530 711 768 916 1350 1359 3012 3176 3197 3397", "to_the_nearest_spectators_Å": ["H6–O(l) 1.99", "H3–H(l) 2.40", "H4–H(l) 2.52"], "structure_Å": "C1 0.00 0.00 3.39; H2 1.06 0.20 3.55; H3 -0.28 -0.93 2.91; H4 -0.74 0.52 4.00; O5 -0.20 1.20 1.62; H6 -0.25 2.08 2.05; Mo(s) -1.50 0.98 -0.08; Mo(s) 1.19 0.96 -0.11; O(l) -0.95 3.89 1.59; H(l) -0.94 -3.20 3.35; H(l) -3.07 0.10 3.15"}}, "notes": ["Some of the clean face's values are from a cell of another width."], "doubts": ["Some of these results are doubtful; see the notes after them."], "notes_on_the_results": {"doubts": ["Past the top one product has yet to bond to the surface. DFT didn't follow the rest of the way, so the barrier may be too low."]}, "run_times": ["a search for a fragment's layers with the learned potential PET-MAD (212 atoms): 4,289 s on 16 vCPUs (AMD EPYC).", "anneals by molecular dynamics, and relaxations with a learned potential, and not DFT (156 atoms): 136 s on one shared H100.", "relaxations with a learned potential, and not DFT (156 atoms): 3 s on one shared H100.", "rev-vdW-DF2 relaxation of a slab in our DFT code, 4 runs (156 atoms): 498 to 811 s each on 16 vCPUs (AMD EPYC).", "a run of our DFT code that needed more memory, 3 runs (156 to 162 atoms): 304 to 466 s each on 16 vCPUs (AMD EPYC, Intel Xeon).", "rev-vdW-DF2 single point on a slab in our DFT code, with a search for lower electronic states, 4 runs (156 to 162 atoms): 264 to 485 s each on 32 vCPUs (AMD EPYC).", "a search for a fragment's poses with the learned potential PET-MAD (106 atoms): 229 s on 16 vCPUs (AMD EPYC).", "a search for a step's saddles with the learned potential PET-MAD, 2 runs (106 to 162 atoms): 2,174 to 3,105 s each on 16 vCPUs (AMD EPYC, Intel Xeon).", "a search for a fragment's poses among spectators with the learned potential PET-MAD (162 atoms): 918 s on 16 vCPUs (AMD EPYC).", "rev-vdW-DF2 search for a saddle and its ends in our DFT code, with the learned potential PET-MAD choosing the steps, 2 runs (162 atoms): 5,106 to 15,894 s each on 16 vCPUs (Intel Xeon).", "r²SCAN+rVV10 single point on a slab in our DFT code, with a search for lower electronic states (156 atoms): 420 s on 16 vCPUs (AMD EPYC).", "optB88-vdW single point on a slab in our DFT code, with a search for lower electronic states (156 atoms): 179 s on 16 vCPUs (AMD EPYC).", "RPBE single point on a slab in our DFT code, with a search for lower electronic states (156 atoms): 149 s on 16 vCPUs (AMD EPYC).", "rev-vdW-DF2 single point on a slab in our DFT code, with a search for lower electronic states (156 atoms): 78 s on 16 vCPUs (AMD EPYC).", "r²SCAN+rVV10 single point on a slab in our DFT code, with a search for lower electronic states, 2 runs (162 atoms): 266 to 367 s each on 32 vCPUs (AMD EPYC).", "optB88-vdW single point on a slab in our DFT code, with a search for lower electronic states, 2 runs (162 atoms): 203 to 254 s each on 32 vCPUs (AMD EPYC).", "RPBE single point on a slab in our DFT code, with a search for lower electronic states, 2 runs (162 atoms): 186 to 194 s each on 32 vCPUs (AMD EPYC).", "rev-vdW-DF2 force constants of an adsorbate by finite differences in our DFT code, 2 runs (162 atoms): 3,699 to 5,090 s each on 16 vCPUs (Intel Xeon)."]}